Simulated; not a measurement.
{"material": "amorphous SiO₂/largely crystalline HfO₂ with an oxide layer of Ra, at 3.6×10¹⁴ cations/cm²", "family": "thinner and thicker dipole layers between amorphous silica and largely crystalline hafnia", "design": {"dopant": "Ra", "codopant": null, "share": 50, "cations": 4}, "added_cations_1e14_per_cm2": {"Ra": 3.63}, "method": "Learned potentials made this structure. NEP89 quenched the two films, and PET-MAD relaxed them, and then, with every mass set to 25 u, melted the middle of the stack at 5000 K, held it at 3200 K for 4.5 ps, cooled it to 1400 K in 9 ps and then to 100 K, and relaxed it. r²SCAN in our DFT code at 500 eV (PAW, Γ point, dipole correction) then relaxed it for up to 12 steps, towards 0.12 eV/Å. Atoms tagged 0 stayed where the potentials put them, and those tagged 2 moved as one body. The undoped stacks' and crystalline oxides' values were calculated beforehand in our DFT code, with the same PAW files. A threshold shift is the vacuum step of a blank, which is the same stack with a layer of HfO₂, less this stack's. The blank's layer has as many cations as this one. What HSE06 adds to the blank is taken from a blank with eight. No cell was tested for whether bonds still join the silica to the hafnia.", "check_against_measurements": {"summary": "At these doses this method failed its check, on La, Al and Y. With 4 cations their shifts from the blank were 0.165 V off (root mean square), where predicting no shift gives 0.166, and with 12 they were 0.37 V off, against 0.29. From the stack with no layer, which wasn't the check's zero, they were 0.05 and 0.20 V off. At both doses the three came out in the measured order, and differences between them were 0.04 and 0.31 V off, against 0.26 and 0.47 for predicting none. The measured values were interpolated or scaled from other doses. The other elements, and the gap, thickness and energy, are unchecked.", "properties": {}}, "limits": "There is no silicon channel, gate metal or fixed charge, and the layer was put at the interface by hand. The potentials have no explicit long-range electrostatics. PET-MAD's energies favour large dipoles more than r²SCAN's do, so it probably exaggerates differences between layers. The slab's free faces can set its gap. The melt's height is fixed by an assumed volume for each oxide, which the added thickness mostly repeats.", "zero_of_the_shifts": "The blank only adds HfO₂ to HfO₂, which should shift nothing, yet its vacuum step lies 0.21 ± 0.05 V from that of the stack with no layer, for an unknown cause. So the zero of these shifts is unsure by about that much, and those from the blank were mostly more negative than the measured ones.", "cells": 128, "threshold_shift_V": {"mean": -0.875, "standard_error": 0.082}, "added_thickness_angstrom": {"mean": 1.888, "standard_error": 0.026}, "slab_gap_r2SCAN_plus_HSE06_opening_eV": {"mean": 4.683, "standard_error": 0.057}, "energy_per_cation_from_crystalline_oxide_eV": {"mean": -1.908, "standard_error": 0.072}, "single_cells_shifts_V": [-2.23, -0.92, -0.62, -0.24, 0.33, -0.77, -1.81, -0.28, -0.76, -1.85, -0.09, -0.57, 0.07, -3.33, -0.17, -1.94, 1.12, -1.75, -0.45, -2.65, -0.22, -1.11, -1.38, -0.02, -1.23, -0.67, -0.43, -0.92, -1.24, -1.63, -0.65, -1.75, -0.64, -2.4, -1.63, -2.09, -1.21, -0.3, -0.77, -0.38, -2.06, -0.25, -0.49, -1.43, -2.17, -1.31, -1.25, -1.38, -2.03, -0.54, 0.06, -1.85, -0.01, -0.91, -0.73, -1.4, -0.31, -1.12, -1.51, -1.04, -0.09, -2.1, -1.24, -1.05, -0.07, -0.52, 0.51, 0.01, -0.84, -1.71, -1.21, 0.04, 1.34, -0.24, -0.91, -1.87, -0.51, -2.06, -2.57, -1.67, 0.42, -1.06, -0.14, -0.97, -0.09, -0.96, -4.51, -1.32, -0.53, -0.57, 0.98, -1.04, -2.12, 0.73, -1.88, -1.61, -0.23, -0.86, -0.96, 0.12, -1.36, -0.57, -0.02, -0.44, -1.09, -0.96, 0.1, -0.87, -2.01, -0.04, -1.09, 0.61, -2.41, -0.98, -0.63, 0.65, 0.13, 0.24, -0.9, -2.29, 0.24, 0.08, -1.17, -1.17, -0.66, -1.77, 1.19, -0.16], "report": "Means over 128 cells, each ± its standard error. Learned potentials melted, quenched and relaxed them, and r²SCAN relaxed their middles further.\nThreshold shift from the blank: −0.88 ± 0.08 V. Single cells scatter by 0.93 V, with quartiles of −1.41, −0.88 and −0.23 V.\nThat is a dipole of −0.64 ± 0.06 D for each added cation, counted positive where the hafnia's side is positive.\nFrom the stack with no layer, the shift would be −0.66 ± 0.08 V. At this dose that zero came nearer the measurements, on the three elements that were compared.\nFormal ionic charges on the same atoms, with no electronic screening, would give −1.23 ± 0.35 V from the blank.\nIn 4 of the cells, HSE06 at fixed atoms moves the shift by −0.02 ± 0.02 V. That isn't included.\nNo measured shift was compared for Ra.\nRa: effective coordination number 5.6, with Ra–O bonds of 2.78 Å. Of its oxygens, 40% also bind Si and 72% Hf. Its depths have a standard deviation of 1.3 Å.\nAgainst the stack with no layer, Si–O–Si bridges change by +1.0 ± 0.2 a cell, and oxygens on just one Si by −2.0 ± 0.3. Against the blank, whose HfO₂ itself opens about two bridges, they change by +2.6 ± 0.2 and −5.1 ± 0.3.\nThickness added to the stack with no layer: +1.89 ± 0.03 Å. The melt was held 1.74 Å taller, by an assumed 47.9 Å³ for each added cation with its oxygen, so this thickness mostly repeats an input.\nGap of the whole slab: 4.68 ± 0.06 eV, against 5.13 in the blank. It is r²SCAN's mean of 3.72 eV, plus the 0.97 eV that HSE06 adds in 4 of the cells.\nIn r²SCAN the highest filled state lies 94% on O, with 22% in the two unmelted outer layers. In r²SCAN the lowest empty state lies 54% on O, 30% on Hf, 9% on Si, 7% on Ra, with 42% in the two unmelted outer layers. A state's shares are as our DFT code divides it among the atoms, and another division would give other shares.\nEnergy to take in a cation from RaO (space group 225, relaxed in r²SCAN in VASP): −1.91 ± 0.07 eV. It includes what the fast quench leaves in the glass.\nThe blank's layer has as many cations as this one. What HSE06 adds to the blank is taken from a blank with eight. No cell was tested for whether bonds still join the silica to the hafnia.\nr²SCAN's root mean square force on the melted atoms was 0.40 eV/Å before it relaxed them. The largest force left in a cell has a median of 0.10 eV/Å, and is at most 1.76.", "run_times": ["melt and quench of 2 cells with the learned potential PET-MAD, 64 runs (152 atoms): 1,861 to 4,522 s each on 4 vCPUs (AMD EPYC, Intel Xeon).", "r²SCAN relaxation in our DFT code, 128 runs (152 atoms): 225 to 1,373 s each on 16 vCPUs (AMD EPYC, Intel Xeon).", "HSE06 single point in our DFT code, 4 runs (152 atoms): 377 to 443 s each on 16 vCPUs (AMD EPYC)."]}